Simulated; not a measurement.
{"material": "amorphous SiO₂/largely crystalline HfO₂ with an oxide layer of 50% La and 50% Zr, at 3.6×10¹⁴ cations/cm²", "family": "thinner and thicker dipole layers between amorphous silica and largely crystalline hafnia", "design": {"dopant": "La", "codopant": "Zr", "share": 50, "cations": 4}, "added_cations_1e14_per_cm2": {"La": 1.81, "Zr": 1.81}, "method": "Learned potentials made this structure. NEP89 quenched the two films, and PET-MAD relaxed them, and then, with every mass set to 25 u, melted the middle of the stack at 5000 K, held it at 3200 K for 4.5 ps, cooled it to 1400 K in 9 ps and then to 100 K, and relaxed it. r²SCAN at 500 eV (PAW, Γ point, dipole correction) then relaxed it for up to 12 steps, towards 0.12 eV/Å. Atoms tagged 0 stayed where the potentials put them, and those tagged 2 moved as one body. The undoped stacks' and crystalline oxides' values were calculated beforehand in the DFT code, with the same PAW files. A threshold shift is the vacuum step of a blank, which is the same stack with a layer of HfO₂, less this stack's. The blank's layer has as many cations as this one. What HSE06 adds to the blank is taken from a blank with eight. No cell was tested for whether bonds still join the silica to the hafnia.", "check_against_measurements": "At this dose the method failed its check. With La, Al and Y, mean shifts from the blank were 0.165 V off, where predicting no shift gives 0.166, though the three came out in the measured order. From the stack with no layer, which wasn't the check's zero, they were 0.05 V off. The measured values were interpolated or scaled from other doses, and the other elements and quantities are unchecked at this one. Measured with La alone, in other stacks: −55 mV for each 10¹⁴/cm² (Suarez-Segovia et al., IEEE Electron Device Letters), and −0.35 V from a cap of unknown dose (Sato et al., VLSI Symposium 2008). No measured shift was compared for Zr.", "limits": "There is no silicon channel, gate metal or fixed charge, and the layer was put at the interface by hand. The potentials have no explicit long-range electrostatics. PET-MAD's energies favour large dipoles more than r²SCAN's do, so it probably exaggerates differences between layers. The slab's free faces can set its gap. The melt's height is fixed by an assumed volume for each oxide, which the added thickness mostly repeats.", "note": "This is one small glass. Its step scatters from glass to glass by 0.6 to 1.2 V, depending on the layer, so only the mean of many is a prediction. A state's shares are as the DFT code divides it among the atoms, and another division would give other shares.", "zero_of_the_shifts": "The blank only adds HfO₂ to HfO₂, which should shift nothing, yet its vacuum step lies 0.21 ± 0.05 V from that of the stack with no layer, for an unknown cause. So the zero of these shifts is unsure by about that much, and those from the blank were mostly more negative than the measured ones.", "threshold_shift_of_all_cells_V": {"mean": -0.257, "standard_error": 0.071, "cells": 127, "mean_from_the_stack_with_no_layer": -0.046}, "r2SCAN": {"vacuum_step_hafnia_less_silica_eV": -0.206, "slab_gap_eV": 3.876, "highest_filled_state_shares": {"O": 0.95, "Si": 0.0, "Hf": 0.05, "Zr": 0.0, "La": 0.0}, "lowest_empty_state_shares": {"O": 0.58, "Si": 0.23, "Hf": 0.07, "Zr": 0.03, "La": 0.09}, "threshold_shift_V": -1.637, "largest_force_left_eV_per_angstrom": 0.131, "dopants": {"La": {"effective_coordination_number": 5.29, "oxygen_bond_angstrom": 2.429, "share_of_its_oxygens_on_Si": 0.67, "share_of_its_oxygens_on_Hf": 0.33}, "Zr": {"effective_coordination_number": 5.12, "oxygen_bond_angstrom": 2.082, "share_of_its_oxygens_on_Si": 0.33, "share_of_its_oxygens_on_Hf": 0.56}}, "Si_O_Si_bridges": 41, "oxygens_on_one_Si": 14, "O_O_bonds": 0}, "structure_from_the_learned_potentials": {"cell_angstrom": [10.5, 10.5, 28.0], "elements": "O Si O Si O O O Si Si Si Si O O O O O O O Si O O O O O O O O Si Si O O O Si Si Si Si O O O O O Si O Si Si O O Si O O O Si Si Si O O Si O O O O O O O O O O Si Si O O Si O O O Hf Hf O O O O Hf Hf O O Hf O O O Hf Hf O Hf O O O O O O Hf Hf Hf O Hf Hf O O O O O O O O O Hf Hf Hf O O O O Hf Hf O O O Hf O O Hf O Hf Hf O Hf O O O O Hf O O O O O O O O O Zr La Zr La O O", "tags": "00011100100010000111001100100010110000110000111000011111110011111011111012211122112222122111112111222211121111111112222122222211112121212212222211111111111", "positions_angstrom": [[5.39, 8.342, 5.803], [2.246, 3.444, 5.887], [2.34, 6.485, 7.871], [2.916, 7.083, 11.406], [9.469, 6.208, 8.048], [6.664, 8.119, 12.424], [1.194, 2.421, 5.17], [0.856, 8.887, 6.386], [8.079, 6.048, 8.939], [4.861, 2.137, 6.502], [2.404, 6.354, 6.242], [0.125, 1.775, 7.495], [10.086, 10.372, 10.17], [1.341, 10.381, 5.948], [5.27, 7.155, 8.119], [6.27, 3.005, 6.514], [5.158, 4.375, 8.362], [3.526, 3.33, 10.236], [4.245, 10.433, 14.048], [8.901, 5.518, 10.318], [3.773, 2.955, 5.595], [7.704, 4.504, 8.397], [6.25, 4.7, 14.465], [3.921, 3.421, 12.894], [3.962, 6.274, 5.873], [1.108, 8.76, 7.983], [2.677, 7.885, 10.0], [6.443, 4.4, 7.366], [5.823, 9.786, 6.417], [7.312, 9.922, 5.828], [7.381, 0.098, 10.376], [1.628, 7.661, 5.647], [7.572, 2.435, 16.418], [7.242, 1.712, 10.754], [0.986, 2.712, 8.475], [5.941, 8.342, 8.974], [6.418, 5.698, 6.374], [5.719, 9.681, 8.046], [4.68, 1.307, 14.702], [1.614, 7.064, 12.36], [4.353, 1.982, 8.053], [0.433, 1.247, 5.991], [5.031, 0.62, 5.943], [8.786, 10.09, 6.381], [0.816, 0.713, 10.875], [5.287, 8.739, 10.348], [3.898, 8.015, 12.339], [1.553, 7.498, 8.885], [9.752, 8.802, 6.118], [9.444, 0.815, 5.529], [1.853, 4.984, 5.552], [3.15, 4.111, 11.623], [10.216, 5.425, 9.281], [5.293, 8.803, 11.954], [1.563, 10.012, 11.681], [1.586, 4.028, 11.951], [8.29, 1.355, 13.717], [5.949, 2.476, 10.188], [0.121, 3.906, 9.122], [8.699, 10.322, 7.996], [7.384, 7.489, 9.179], [0.346, 1.781, 11.967], [6.219, 4.187, 19.214], [0.708, 6.514, 9.851], [1.452, 1.646, 9.631], [2.088, 3.343, 7.486], [8.912, 6.094, 13.878], [8.76, 0.41, 9.48], [4.734, 3.038, 9.238], [8.557, 2.041, 9.777], [7.589, 2.058, 12.319], [5.295, 6.881, 6.517], [5.01, 10.283, 12.583], [7.76, 0.671, 22.826], [7.432, 9.421, 21.013], [2.068, 7.928, 17.301], [5.516, 7.918, 16.056], [6.05, 9.412, 17.063], [10.2, 0.676, 22.776], [4.903, 9.428, 20.817], [0.679, 0.862, 19.2], [9.894, 2.552, 18.661], [1.069, 4.171, 21.302], [2.509, 4.17, 22.828], [4.95, 7.676, 22.775], [8.905, 5.922, 22.402], [1.021, 4.101, 19.063], [7.76, 4.171, 22.83], [2.182, 2.421, 21.014], [5.083, 2.585, 18.634], [5.258, 5.886, 18.644], [10.286, 8.287, 13.926], [2.279, 3.852, 17.328], [0.828, 2.357, 16.995], [2.51, 0.67, 22.828], [3.312, 1.974, 17.88], [9.029, 4.304, 18.743], [8.404, 1.711, 17.603], [7.432, 2.423, 21.015], [3.654, 5.921, 22.403], [3.655, 9.42, 22.402], [6.319, 4.173, 21.303], [6.0, 7.699, 19.243], [10.34, 5.766, 18.506], [7.703, 5.55, 15.539], [2.182, 9.421, 21.014], [0.998, 7.453, 18.969], [4.049, 7.285, 17.441], [1.934, 7.553, 15.208], [8.358, 3.801, 16.089], [7.31, 7.714, 15.167], [4.537, 9.022, 14.778], [5.982, 2.754, 16.79], [5.825, 0.749, 19.149], [4.917, 3.263, 14.675], [1.068, 0.672, 21.302], [8.906, 2.422, 22.404], [10.2, 4.177, 22.772], [10.154, 2.428, 20.818], [3.858, 4.435, 18.377], [7.76, 7.671, 22.827], [1.069, 7.672, 21.3], [8.905, 9.421, 22.402], [2.509, 7.67, 22.826], [10.153, 9.431, 20.816], [10.153, 5.93, 20.817], [5.05, 9.443, 18.743], [8.379, 10.262, 13.527], [3.134, 9.594, 18.217], [1.789, 0.577, 17.678], [2.182, 5.92, 21.013], [8.271, 8.268, 13.586], [6.319, 7.672, 21.302], [3.2, 3.688, 15.548], [6.318, 0.671, 21.301], [1.055, 9.55, 16.716], [7.432, 5.921, 21.016], [10.2, 7.676, 22.773], [9.468, 6.318, 16.65], [3.654, 2.42, 22.404], [4.904, 2.427, 20.819], [4.95, 4.176, 22.775], [4.95, 0.673, 22.774], [4.903, 5.93, 20.818], [3.614, 5.639, 11.276], [2.601, 0.032, 14.063], [0.592, 4.53, 14.354], [9.592, 2.254, 14.009], [7.314, 1.664, 14.987], [1.607, 8.81, 13.374], [1.541, 2.339, 13.964], [0.3, 6.315, 15.056], [9.787, 4.078, 12.433], [6.299, 6.083, 16.93], [1.393, 5.713, 17.003]]}, "structure_after_r2SCAN": {"cell_angstrom": [10.5, 10.5, 28.0], "elements": "O Si O Si O O O Si Si Si Si O O O O O O O Si O O O O O O O O Si Si O O O Si Si Si Si O O O O O Si O Si Si O O Si O O O Si Si Si O O Si O O O O O O O O O O Si Si O O Si O O O Hf Hf O O O O Hf Hf O O Hf O O O Hf Hf O Hf O O O O O O Hf Hf Hf O Hf Hf O O O O O O O O O Hf Hf Hf O O O O Hf Hf O O O Hf O O Hf O Hf Hf O Hf O O O O Hf O O O O O O O O O Zr La Zr La O O", "tags": "00011100100010000111001100100010110000110000111000011111110011111011111012211122112222122111112111222211121111111112222122222211112121212212222211111111111", "positions_angstrom": [[5.39, 8.342, 5.803], [2.246, 3.444, 5.887], [2.34, 6.485, 7.871], [2.93, 7.364, 11.455], [9.488, 6.185, 7.973], [6.759, 8.628, 12.497], [1.194, 2.421, 5.17], [0.856, 8.887, 6.386], [8.089, 6.068, 8.862], [4.861, 2.137, 6.502], [2.404, 6.354, 6.242], [0.125, 1.775, 7.495], [10.116, 10.524, 10.205], [1.341, 10.381, 5.948], [5.27, 7.155, 8.119], [6.27, 3.005, 6.514], [5.158, 4.375, 8.362], [3.513, 3.53, 10.22], [4.41, 11.042, 13.788], [8.899, 5.587, 10.248], [3.773, 2.955, 5.595], [7.704, 4.504, 8.397], [6.286, 5.401, 14.439], [3.944, 3.797, 12.867], [3.962, 6.274, 5.873], [1.108, 8.76, 7.983], [2.675, 7.955, 9.955], [6.443, 4.4, 7.366], [5.823, 9.786, 6.417], [7.312, 9.922, 5.828], [7.443, 0.22, 10.44], [1.628, 7.661, 5.647], [7.657, 3.274, 16.346], [7.257, 1.868, 10.677], [0.986, 2.712, 8.475], [5.941, 8.342, 8.974], [6.418, 5.698, 6.374], [5.719, 9.681, 8.046], [4.949, 1.865, 14.47], [1.631, 7.418, 12.418], [4.353, 1.982, 8.053], [0.433, 1.247, 5.991], [5.031, 0.62, 5.943], [8.786, 10.09, 6.381], [0.95, 0.758, 10.869], [5.358, 8.739, 10.362], [3.942, 8.337, 12.34], [1.553, 7.498, 8.885], [9.752, 8.802, 6.118], [9.444, 0.815, 5.529], [1.853, 4.984, 5.552], [3.158, 4.38, 11.578], [10.225, 5.422, 9.223], [5.344, 9.129, 11.928], [1.868, 10.031, 11.342], [1.577, 4.265, 11.913], [8.333, 2.108, 13.572], [5.898, 2.499, 10.126], [0.121, 3.906, 9.122], [8.699, 10.322, 7.996], [7.41, 7.512, 9.103], [0.651, 1.577, 12.202], [6.235, 5.206, 19.118], [0.695, 6.516, 9.847], [1.5, 1.746, 9.657], [2.088, 3.343, 7.486], [8.965, 6.882, 13.884], [8.781, 0.492, 9.466], [4.684, 3.073, 9.229], [8.525, 2.123, 9.622], [7.504, 2.448, 12.169], [5.295, 6.881, 6.517], [5.056, 10.699, 12.296], [7.777, 1.712, 22.739], [7.449, 10.462, 20.925], [2.143, 8.949, 17.219], [5.66, 8.862, 16.049], [6.034, 10.478, 16.928], [10.218, 1.717, 22.688], [4.92, 10.469, 20.729], [0.683, 1.848, 19.132], [9.937, 3.545, 18.587], [1.087, 5.212, 21.214], [2.526, 5.211, 22.741], [4.967, 8.717, 22.687], [8.923, 6.963, 22.314], [1.066, 5.075, 18.961], [7.777, 5.212, 22.743], [2.2, 3.462, 20.926], [5.117, 3.595, 18.562], [5.247, 6.89, 18.582], [10.412, 8.983, 13.799], [2.322, 4.787, 17.165], [0.864, 3.297, 16.911], [2.527, 1.712, 22.74], [3.334, 2.952, 17.894], [9.067, 5.289, 18.677], [8.47, 2.598, 17.562], [7.449, 3.464, 20.927], [3.672, 6.962, 22.315], [3.672, 10.461, 22.314], [6.337, 5.214, 21.216], [6.042, 8.728, 19.129], [10.394, 6.739, 18.452], [7.693, 6.362, 15.512], [2.199, 10.462, 20.926], [1.032, 8.477, 18.844], [4.107, 8.295, 17.365], [2.034, 8.407, 15.173], [8.45, 4.644, 16.023], [7.472, 8.577, 15.208], [4.69, 9.644, 14.566], [6.048, 3.562, 16.691], [5.88, 1.778, 19.075], [5.034, 3.864, 14.622], [1.086, 1.713, 21.215], [8.923, 3.463, 22.316], [10.218, 5.218, 22.684], [10.172, 3.47, 20.73], [3.892, 5.433, 18.208], [7.778, 8.712, 22.74], [1.087, 8.713, 21.212], [8.922, 10.462, 22.315], [2.527, 8.711, 22.738], [10.171, 10.472, 20.729], [10.17, 6.971, 20.729], [5.108, 10.48, 18.654], [8.5, 11.007, 13.596], [3.169, 10.576, 18.204], [1.842, 1.572, 17.656], [2.199, 6.961, 20.926], [8.381, 9.045, 13.578], [6.336, 8.713, 21.214], [3.33, 4.317, 15.486], [6.336, 1.712, 21.214], [1.236, 10.6, 16.516], [7.45, 6.962, 20.928], [10.218, 8.718, 22.685], [9.501, 7.176, 16.603], [3.672, 3.462, 22.316], [4.922, 3.468, 20.732], [4.967, 5.217, 22.687], [4.968, 1.714, 22.686], [4.92, 6.971, 20.731], [3.608, 5.912, 11.292], [2.78, 0.643, 13.766], [0.739, 5.35, 14.424], [9.597, 3.124, 13.609], [7.465, 2.516, 14.897], [1.78, 9.364, 13.259], [1.526, 2.812, 13.891], [0.398, 7.139, 15.094], [9.928, 5.173, 12.554], [6.314, 6.983, 16.865], [1.465, 6.666, 16.945]]}, "run_times": ["melt and quench of 2 cells with the learned potential PET-MAD, 64 runs (155 atoms): 3,767 to 5,596 s each on 4 vCPUs (AMD EPYC, Intel Xeon).", "r²SCAN relaxation, 128 runs (155 atoms): 109 to 782 s each on 16 vCPUs (AMD EPYC, Intel Xeon).", "HSE06 single point, 3 runs (155 atoms): 532 to 714 s each on 16 vCPUs (AMD EPYC, Intel Xeon)."]}